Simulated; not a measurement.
{"formula": "Sr2GdWO6", "space_group": "C2/m", "property": "band gap", "method": {"name": "HSE06, without phonons or spin–orbit coupling", "program": "dft", "known_error": "In our one test on a magnet of a 4d or 5d metal HSE06's gap was about 2 eV wider than the measured one, and in 44 magnetic insulators of 3d metals it missed by 0.7 eV on average."}, "notes": ["Whether the gap is direct is judged in the zone of the magnetic cell, which is twice as large as the crystal's primitive cell and folds its bands.", "Spin–orbit coupling, which is left out, may change this gap.", "An atomic sphere holds only a third to three quarters of a 4d or 5d ion's spin.", "The remaining notes are on the crystal's structure and ground state.", "The gap in r²SCAN+U may be too narrow, but a U on Mo or W can also open a gap in a crystal that is really a metal.", "The magnetic orders were compared without spin–orbit coupling, which is strong on W, and can change which is lowest.", "r²SCAN+U can choose the wrong magnetic order, or give one to a crystal that really has none."], "caution": "Some of these results are doubtful; see the notes after them.", "structure": {"cell": {"a": 10.021, "b": 5.911, "c": 5.926, "beta": 125.43}, "sites": [["Sr", "4i", 0.2471, 0, 0.7288], ["Gd", "2a", 0, 0, 0], ["W", "2d", 0, 0.5, 0.5], ["O", "4i", 0.275, 0, 0.1829], ["O", "8j", 0.0527, 0.2619, 0.3187]], "relaxed_in": "r²SCAN+U (U = 3 eV on W)", "starting_structure": "a calculated one from the Alexandria database"}, "values": {"band_gap_eV": 1.18, "gap_type": "indirect", "least_direct_gap_eV": 1.31, "band_gap_with_spin_orbit_eV": null, "sizes_of_the_largest_moments_within_atomic_spheres_μB": {"Gd": 6.85, "W": 0.41}}, "ground_state": {"method": "r²SCAN+U", "program": "dft", "energy_above_hull_meV_per_atom": 32, "band_gap_eV": 1.28, "band_gap_with_spin_orbit_eV": 1.27, "magnetic_order": "antiferromagnetic"}, "notes_on_the_results": {"notes": ["HSE06 can hold up moments and open a false gap in a compound of a 4d or 5d metal that is really a metal, as many ruthenates and molybdates are.", "HSE06 with spin–orbit coupling isn't set up here for magnets. The change that the coupling makes in r²SCAN+U would leave a gap of 1.17 eV, but what it does to this partly filled shell there needn't hold in HSE06.", "The remaining notes are on the crystal's structure and ground state.", "The lowest calculated mixture of competing phases rests on the fitted energy of W, with which that metal's compounds are usually off by 0.1 eV for each of its atoms, and seldom by over 0.3. Alloys and other metal-rich compounds of W are left out in r²SCAN+U, and one of them might lower the mixture."]}, "run_times": {"this_property": ["HSE06 single point with band energies, 2 runs (20 atoms, 24 k-points, bands at 5 k-points, spin-polarised): 58 s to 2.0 min each on 16 vCPUs.", "PBEsol+U single point, 2 runs (20 atoms, 8 k-points, spin-polarised): 18 to 20 s each on 4 vCPUs (Intel Xeon).", "PBEsol+U search for the lowest filling of the orbitals (20 atoms, 8 k-points, spin-polarised, light settings): 2.4 min on 4 vCPUs (Intel Xeon).", "Together these used 60 vCPU-minutes."]}}